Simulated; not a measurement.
{"formula": "Co3OF5", "space_group": "P-1", "property": "orbital make-up of the electronic states", "method": {"name": "r²SCAN+U (U = 2.3 eV on Co), with Löwdin's projections of the states", "program": "our DFT code", "known_error": "In our tests on eleven compounds of Cr to Ni, VASP's U, which acts on other orbitals than our DFT code's, gave the d states 1 to 9 points more of the valence edge, in one made the lowest empty state another band's, and moved the d states' centre up by up to 0.4 eV and the anion's p down by up to 0.6 in the five where those were compared, while another choice of orbitals often changes a share by 10 to 60% of itself."}, "notes": ["Our DFT code projects the states on free atoms' orbitals, made orthogonal by Löwdin's method, and our own script averages over energy, so counts and shares are approximate.", "A shell's centre is the mean energy of the middle 80% of its filled states, over all its element's atoms, and its marks are the means around their 10% and 90% points. Its count includes its share of the bonds, so a formally empty shell has one too.", "What a shell has below the lowest energy that is counted, as in the 2s bands of N, O and F, is left out, so its count can be short.", "Energies are from the valence-band top, and states are counted down to −12 eV. A shell may have gaps between its marks, so its centre is a mean and needn't be a level. Weight in a distant band can pull a mark far out, and the centre too.", "The U lowers the filled states of the shell that it acts on and raises the empty ones, so these figures depend on its size.", "The shares of the highest filled and the lowest empty state are means over any states that are degenerate with them. Those within 0.3 eV can differ, since a flatter band nearby can outweigh that state.", "The rest of the states lies in shells that aren't named, such as most elements' outer s, or in no orbital, as between the atoms. Most metals' empty p shells aren't projected on, so their neighbours' counts and shares take in part of that weight.", "The remaining notes are on the crystal's structure and ground state.", "In our tests on five chlorides and bromides, the gap in r²SCAN with a U was up to 1.5 eV too narrow. We have tested no fluoride, whose gap may be several eV too narrow.", "r²SCAN+U can choose the wrong magnetic order, or give one to a crystal that really has none."], "caution": "The crystal's structure or ground state is in some doubt; see the notes after the results.", "values": {"filled_shells": {"Co 3d": {"electrons_per_atom": 7.0, "centre_eV": -3.05, "lower_mark_eV": -6.5, "upper_mark_eV": -0.4}, "O 2p": {"electrons_per_atom": 5.0, "centre_eV": -2.89, "lower_mark_eV": -6.0, "upper_mark_eV": -0.7}, "F 2p": {"electrons_per_atom": 5.7, "centre_eV": -4.46, "lower_mark_eV": -6.4, "upper_mark_eV": -2.3}}, "shares_within_0.3_eV_of_the_valence_band_top_percent": {"Co 3d": 77, "O 2p": 12, "F 2p": 10, "the rest": 1}, "shares_within_0.3_eV_of_the_conduction_band_bottom_percent": {"Co 3d": 78, "O 2p": 15, "F 2p": 4, "the rest": 3}, "shares_of_the_highest_filled_state_percent": {"Co 3d": 72, "O 2p": 17, "F 2p": 11, "the rest": 1}, "shares_of_the_lowest_empty_state_percent": {"Co 3d": 84, "O 2p": 12, "F 2p": 2, "the rest": 2}, "other_spins_edge_below_the_valence_band_top_eV": 0.1, "other_spins_edge_above_the_conduction_band_bottom_eV": 2.25, "top_and_bottom_have_opposite_spins": true}, "structure": {"cell": {"a": 5.579, "b": 5.625, "c": 7.393, "alpha": 72.1, "beta": 72.54, "gamma": 69.96}, "sites": [["Co", "1a", 0, 0, 0], ["Co", "1b", 0, 0, 0.5], ["Co", "2i", 0.326, 0.327, 0.1728], ["Co", "2i", 0.3706, 0.2989, 0.6667], ["O", "2i", 0.3557, 0.9694, 0.3333], ["F", "2i", 0.0598, 0.6135, 0.6669], ["F", "2i", 0.1076, 0.1065, 0.6998], ["F", "2i", 0.2324, 0.2376, 0.9598], ["F", "2i", 0.3063, 0.6931, 0.003], ["F", "2i", 0.4293, 0.4371, 0.3717]], "relaxed_in": "r²SCAN+U (U = 2.3 eV on Co)", "starting_structure": "a calculated one from the Materials Project"}, "ground_state": {"method": "r²SCAN+U", "program": "our DFT code", "energy_above_hull_meV_per_atom": 43, "magnetic_order": "ferrimagnetic", "kind_of_order_is_decided_in_this_method": false}, "notes_on_the_results": {"notes": ["The remaining notes are on the crystal's structure and ground state.", "The electrons with a U may settle in several states, and this is the lowest that a search found in this cell."]}, "run_times": {"this_property": ["Our DFT code, r²SCAN+U single point with density of states (18 atoms, 100 k-points, 968-point k-mesh for the density of states, spin-polarised): 2.3 min on 16 vCPUs (AMD EPYC)."]}}